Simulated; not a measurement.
{"formula": "Sc3I7Br", "space_group": "P3m1", "property": "plasma frequency and Fermi velocity", "method": {"name": "r²SCAN+rVV10", "program": "The DFT code and BoltzTraP2 26.3.1", "known_error": "In our tests on 28 metals, its plasma frequencies missed the measured ones by 13% in the median and were mostly too high, most of all in the magnets Fe and FeSn, at 1.7 and 2.6 times the measured."}, "notes": ["BoltzTraP2 interpolated the bands from 1252 irreducible k-points. The sums over the Fermi surface are at 300 K, without spin–orbit coupling. The plasma frequency is Drude's, unscreened. All electrons are taken to have one mean free path λ, which isn't calculated. Correlations that make electrons heavier are left out.", "These are the figures of the magnetic order that is given, and can change much with that order.", "The remaining notes are on the crystal's structure and ground state.", "Without a U, r²SCAN+rVV10 can turn an insulating oxide or halide with moments into a metal.", "r²SCAN+rVV10 can give a metal moments that are too large, or that the real one lacks, and can choose the wrong order."], "caution": "Some of these results are doubtful; see the notes after them.", "structure": {"cell": {"a": 8.14, "c": 6.771}, "sites": [["Sc", "3d", 0.169, 0.831, 0], ["I", "1a", 0, 0, 0.2555], ["I", "3d", 0.4988, 0.5012, 0.2508], ["I", "3d", 0.8337, 0.1663, 0.7544], ["Br", "1b", "1/3", "2/3", 0.777]], "relaxed_in": "r²SCAN+rVV10", "starting_structure": "a calculated one from the Alexandria database"}, "values": {"plasma_frequency_eV": 1.32, "rms_fermi_velocity_1e5_m_per_s": 2.48, "resistivity_times_mean_free_path_1e-16_ohm_m2": 71.5, "lowest_plasma_frequency_eV": 0.11, "highest_plasma_frequency_eV": 1.62, "resistivity_times_mean_free_path_along_best_axis_1e-16_ohm_m2": 47.8, "resistivity_times_mean_free_path_along_worst_axis_1e-16_ohm_m2": null, "spin_polarisation_of_current_percent": 100}, "ground_state": {"method": "r²SCAN+rVV10", "program": "dft", "energy_above_hull_meV_per_atom": 15, "magnetic_order": "ferromagnetic", "kind_of_order_is_decided_in_this_method": false}, "notes_on_the_results": {"notes": ["The plasma frequency is 1.62 eV in the ab plane and 0.11 along c, with a root mean square of 1.32.", "The resistivity times λ is 47.8 × 10⁻¹⁶ Ω m² in the ab plane and 9800 along c, with a harmonic mean of 71.5. A product of over 999 isn't given as a value, since it is only rough, and the k-mesh's noise can make it far too low.", "The mean plasma frequency is 1.32 eV for the majority spin and 0.00 eV for the minority spin, which add in squares. In these sums the two spins have 0.38 and 0.00 states per eV and atom. With one relaxation time, the current's spin polarisation is 100%, in favour of the majority spin.", "A plasma frequency under 0.2 eV may be mostly the k-mesh's noise.", "The remaining notes are on the crystal's structure and ground state.", "The magnetic order is undecided, since the lowest states are too close to rank with confidence.", "The ground state's Fermi level lies about 0.2 eV above a gap of about 1.8 eV, with 1 electron between them for every 11 atoms."]}, "run_times": {"this_property": ["r²SCAN+rVV10 single point with band energies, 10 runs (11 atoms, 288 k-points, spin-polarised): from 38 s (bands at 31 k-points) to 2.2 min (bands at 626 k-points) on 16 vCPUs, summing to 15 min.", "BoltzTraP2, band interpolation and Boltzmann transport, 5 runs (11 atoms, 6 bands): from 2 s (31 irreducible k-points) to 15 s (1,252 irreducible k-points) on 4 vCPUs (AMD EPYC), summing to 25 s.", "Together these used 4.0 vCPU-hours."]}}